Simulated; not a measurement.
{"formula": "Sr2InNbO6", "space_group": "P2_1/c", "property": "point defect", "of": {"defect": "Li on Sr's site"}, "method": {"name": "HSE06 supercell at one k-point, with the atoms held where r²SCAN left them after a search in PBEsol, and corrected for its size", "program": "VASP 6.6.1, with our DFT code for the band gap and the permittivities, and pydefect 0.10.1 for the correction", "known_error": "Only two deep acceptors' levels were checked, which were 0.06 and 0.13 eV deeper than measured; it binds localised holes less deeply than our study in r²SCAN, by up to 2 eV in the widest gaps."}, "notes": ["Charges from +1 to −1 were calculated, in a supercell of 80 atoms whose images lie 11.5 Å apart. There, at one mean-value k-point, away from Γ, VASP relaxed nine defect structures with PBEsol, and then, with r²SCAN, the best at each charge that the defect held. A relaxation stops, often at its first step in the second functional, once it is predicted to gain under 4 meV more in the first or 8 meV in the second, and that gain is counted. One that runs out of steps may have up to 50 meV left. The size correction (after Kumagai and Oba) uses a static permittivity of 23 to 26 by axis.", "This Li has no valence electron left to give once the defect's charge is −1, so at +1 the further holes are on the host's atoms. Only the nearest neighbours are listed, so longer bonds may be left out.", "In such a compound of Nb, HSE06's gap may be too wide as well as too narrow, and the levels' depths err with it.", "The remaining notes are on the crystal's structure and ground state.", "In a wide-gap oxide of Ti, V, Nb, Ta, Mo or W, the gap in r²SCAN is typically 0 to 15% below the measured edge of absorption, by our tests."], "caution": "Some of these results are doubtful; see the notes after them.", "values": {"host_band_gap_eV": 5.28, "stable_charges": [1, -1], "transition_levels": [{"charges": "+1/-1", "above_valence_band_eV": 0.98, "below_conduction_band_eV": 4.29}]}, "structure": {"cell": {"a": 5.734, "b": 5.769, "c": 9.947, "beta": 125.29}, "sites": [["Sr", "4e", 0.2435, 0.0303, 0.7496], ["In", "2a", 0, 0, 0], ["Nb", "2d", 0.5, 0, 0.5], ["O", "4e", 0.1909, 0.206, 0.4646], ["O", "4e", 0.2579, 0.7257, 0.4623], ["O", "4e", 0.33, 0.0162, 0.2605]], "relaxed_in": "r²SCAN", "starting_structure": "a measured one from the Crystallography Open Database"}, "ground_state": {"method": "r²SCAN", "program": "our DFT code", "energy_above_hull_meV_per_atom": 0, "magnetic_order": "none"}, "notes_on_the_results": {"notes": ["VASP then ran HSE06 on three of the defect's structures and on the perfect cell, with the atoms held. Those are the states that were stable in r²SCAN or might become so, and the hybrid hasn't tested any other charge. The valence-band top is the perfect cell's highest level, moved by r²SCAN's step from its k-point to the true top, and the gap of 5.3 eV is HSE06's by our DFT code.", "As the Fermi level rises through the gap, the defect's charge goes from +1 to −1. (+1/−1) lies 0.98 eV above the valence-band top and 4.29 eV below the conduction-band bottom. It takes more than one electron at once (negative U), and there the charge 0 lies 0.35 eV higher.", "Counting from the valence-band top, the study from r²SCAN's energies, in the same gap, has (+1/0) at 0.87 eV; (0/−1) at 0.90 eV. That study's energy at a charge of 0 isn't plain r²SCAN's, whose self-interaction tends to spread a carrier. The trapped hole's energy is taken from its orbital, as calculated in the same structure without that carrier.", "At a charge of −1, it has 4 O at 2.10 to 2.23 Å, where Sr had 8 O at 2.52 to 2.86 Å (of which 5 O are now 3.38 to 3.66 Å away), and lies 0.9 Å off the site. At a charge of +1, it has 4 O at 2.02 to 2.97 Å, where Sr had 8 O at 2.52 to 2.86 Å (of which 4 O are now 3.12 to 3.50 Å away), and lies 0.6 Å off the site, and one O atom has moved 1.3 Å off its site, and two O have formed a bond of 1.51 Å.", "At a charge of +1, HSE06 leaves a force of 0.8 eV/Å, net of any in the perfect cell, on an atom, so that state might gain up to some tenths of an eV by relaxing. With self-interaction taken out, the study in r²SCAN traps a hole 0.90 eV from the valence-band top, at a charge of 0. Methods can differ by half an eV or more on such a carrier, even on one structure.", "The remaining notes are on the crystal's structure and ground state.", "Learned potentials relaxed some other structures of this formula and put them higher, and DFT didn't calculate them, so one may still be lower."]}, "run_times": {"this_property": ["Our DFT code, r²SCAN single point (20 atoms, 36 k-points): 15 s on 4 vCPUs (AMD EPYC).", "Our DFT code, HSE06 single point with band energies (20 atoms, 24 k-points, bands at 5 k-points): 77 s on 16 vCPUs (AMD EPYC).", "Our DFT code, r²SCAN single point with band energies (20 atoms, 64 k-points, bands at 4 k-points): 15 s on 4 vCPUs (AMD EPYC).", "Our DFT code, r²SCAN DFPT Γ-point phonons, permittivity and Born charges with their ground state (20 atoms, 36 k-points, further k-points of its own for the field's response): 1.8 min on 16 vCPUs (Intel Xeon).", "pydefect, finite-size charge corrections, 19 runs: 2 to 4 s each on 4 vCPUs, summing to 57 s.", "Its runs, timed or not, include those on the perfect crystal, and the semilocal search for the defect's structures."]}}